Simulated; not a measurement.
{"formula": "SiTeS", "space_group": "P2_1/c", "property": "lattice thermal conductivity", "of": {"temperature_K": 600}, "method": {"name": "the phonons' Boltzmann equation with three-phonon, four-phonon and isotope scattering, and wave-like tunnelling between branches, on forces from r²SCAN+rVV10", "program": "The DFT code, phono3py 4.13 and FourPhonon 1.3, with our own scripts for the force constants", "known_error": "In our test of r²SCAN+rVV10 near 300 K on 14 crystals of layers or chains, and none of molecules, it was typically a factor of 1.4 from the measured value, and mostly too high."}, "notes": ["Te and S are ordered here on sites with like surroundings, over which a real sample may mix them at random. The conductivity is the ordered model's. Scattering by disorder is left out, so the disordered alloy's may be several times lower, above all where it mixes unlike masses.", "The conductivity is a mean over directions, for the perfect lattice as it is at 0 K, whether or not that survives to this temperature.", "The force constants were fitted to the forces in 118 randomly displaced supercells, with Born charges found by perturbation theory with r²SCAN.", "Across weak bonds the value is the least sure: in three layered crystals, other random supercells moved it by 11 to 24%, and the ratio of the best direction to the worst by up to 37%.", "The strongest bonds set the cubic forces' share, which says little of a loosely held atom.", "The carriers' medians are weighted by the heat that each mode carries, and that of the free path needn't be the product of the other two. These medians follow whichever modes still carry the heat, so more scattering can raise them.", "The carriers' speed along a direction is only its part that way, and the figures that name no direction are of the mean.", "Branches are counted from the lowest at each wavevector.", "The phonons' mesh has 729 wavevectors, and a listed mode's share of the heat is that of all its equivalent wavevectors together. The modes nearest Γ also stand for the longer waves that the mesh misses, so their shares, and those of the lowest frequencies, depend on the mesh. The four-phonon rates are sampled at random, so the lifetime and share of a mode that is scattered mostly that way can be far off.", "Tunnelling between branches is in the conductivity, and is left out of the shares of the heat and of the medians.", "The grains' walls are taken to scatter every phonon. The values by axis within one grain have the bulk crystal's tunnelling.", "Wavevectors q are in the reciprocal axes of the conventional cell.", "The values leave out spin–orbit coupling.", "The remaining notes are on the crystal's structure and ground state.", "The gap in r²SCAN+rVV10 is typically 20 to 30% too narrow, by our tests."], "caution": "Some of these results are doubtful; see the notes after them.", "values": {"conductivity_W_per_m_K": 0.92, "conductivity_by_axis_W_per_m_K": {"a": 0.51, "b": 0.84, "c": 1.5}, "principal_conductivities_W_per_m_K": [0.41, 0.84, 1.5], "isotopically_pure_conductivity_W_per_m_K": 0.92, "conductivity_in_100_nm_grains_W_per_m_K": 0.79, "conductivity_by_axis_within_one_100_nm_grain_W_per_m_K": {"a": 0.44, "b": 0.74, "c": 1.3}, "frequency_below_which_heat_is_carried_in_100_nm_grains_cm-1": {"50%": 32, "90%": 352}, "percent_of_heat_by_the_lowest_three_branches_in_100_nm_grains": 64, "lattice_thermal_diffusivity_mm2_per_s": 0.67, "isochoric_heat_capacity_MJ_per_m3_K": 1.37, "heat_carriers": {"median_free_path_nm": 10, "median_speed_km_per_s": 1.7, "median_lifetime_ps": 6.0, "percent_of_heat_capacity_that_carries_half_the_heat": 1.8}, "heat_carriers_along_the_best_direction": {"median_speed_km_per_s": 1.5, "median_lifetime_ps": 5.6, "percent_of_heat_capacity_that_carries_half_the_heat": 1.4}, "heat_carriers_along_the_worst_direction": {"median_speed_km_per_s": 1.2, "median_lifetime_ps": 7.8, "percent_of_heat_capacity_that_carries_half_the_heat": 0.41}, "frequency_below_which_heat_is_carried_cm-1": {"50%": 29, "90%": 346}, "percent_of_heat_by_frequency_cm-1": {"0 to 50": 71, "50 to 100": 12, "100 to 150": 4, "150 to 200": 1, "200 to 250": 0, "250 to 300": 0, "300 to 350": 2, "350 to 400": 5, "over 400": 4}, "percent_of_heat_by_branch": {"1": 26, "2": 23, "3": 20, "4": 2, "5": 1, "6": 1, "7 to 36": 27}, "modes_that_carry_the_most_heat": [{"branch": 3, "at": "q = (1/9, 0, −1/9)", "equivalent_wavevectors": 2, "frequency_cm-1": 20, "speed_km_per_s": 3.4, "lifetime_ps": 22, "percent_of_heat": 2.1}, {"branch": 3, "at": "q = (0, 0, 1/9)", "equivalent_wavevectors": 2, "frequency_cm-1": 21, "speed_km_per_s": 3.5, "lifetime_ps": 18, "percent_of_heat": 1.8}, {"branch": 3, "at": "q = (0, 1/9, 1/9)", "equivalent_wavevectors": 4, "frequency_cm-1": 24, "speed_km_per_s": 3.2, "lifetime_ps": 13, "percent_of_heat": 1.8}, {"branch": 3, "at": "q = (0, 1/9, 0)", "equivalent_wavevectors": 2, "frequency_cm-1": 15, "speed_km_per_s": 2.9, "lifetime_ps": 29, "percent_of_heat": 1.6}, {"branch": 2, "at": "q = (1/9, 1/9, −1/9)", "equivalent_wavevectors": 4, "frequency_cm-1": 15, "speed_km_per_s": 2.1, "lifetime_ps": 24, "percent_of_heat": 1.4}, {"branch": 1, "at": "q = (1/9, 1/9, 0)", "equivalent_wavevectors": 4, "frequency_cm-1": 10, "speed_km_per_s": 2.2, "lifetime_ps": 20, "percent_of_heat": 1.3}, {"branch": 3, "at": "q = (1/9, 1/9, 0)", "equivalent_wavevectors": 4, "frequency_cm-1": 16, "speed_km_per_s": 2.7, "lifetime_ps": 14, "percent_of_heat": 1.2}, {"branch": 3, "at": "q = (1/9, 1/9, −1/9)", "equivalent_wavevectors": 4, "frequency_cm-1": 25, "speed_km_per_s": 3.1, "lifetime_ps": 9.8, "percent_of_heat": 1.2}], "heat_capacity_weighted_anharmonic_linewidth_percent_of_frequency": 3.5, "that_linewidth_without_four_phonon_scattering_percent": 1.7, "cubic_forces_at_classical_thermal_displacements_percent_of_harmonic": 23, "four_phonon_percent_of_heat_carrying_phonons_scattering": 26, "tunnelling_percent_of_conductivity": 12}, "structure": {"cell": {"a": 7.453, "b": 7.688, "c": 6.668, "beta": 113.81}, "sites": [["Si", "4e", 0.1302, 0.1245, 0.1346], ["Te", "4e", 0.2853, 0.1142, 0.5475], ["S", "4e", 0.1845, 0.6217, 0.5176]], "relaxed_in": "r²SCAN+rVV10", "starting_structure": "a calculated one, made by putting other elements into a structure from the Materials Project or the Crystallography Open Database and relaxing it with the learned potential PET-OMat"}, "ground_state": {"method": "r²SCAN+rVV10", "program": "dft", "energy_above_hull_meV_per_atom": 28, "magnetic_order": "none"}, "notes_on_the_results": {"notes": ["The direction of the lowest principal value lies 6° from the normal to b and c.", "The conductivity would be 42% higher without four-phonon scattering, and 4% lower in the relaxation-time approximation.", "Our own correction for the longest sound waves, which phono3py's mesh samples poorly, gives 9% of the conductivity.", "Tunnelling isn't calculated again for the mean values without four-phonon scattering, with one isotope of each element and in grains, but is held at 0.11 W/(m K).", "By the fitted force constants, the lowest optical mode at Γ is 44 cm⁻¹, with 90% of its kinetic energy on Te; and the lowest mode of the waves that double the cell, at q = (1/2, 0, 0), is 12 cm⁻¹, moving the atoms mostly along b, with 68% of its kinetic energy on Te, 17% on S and 15% on Si. Under 40 cm⁻¹ the fit can be off by tens of cm⁻¹, and can hide a weak instability.", "In its harmonic spectrum, by frozen waves, a mode at Γ or on the zone's boundary is too soft, beside the calculation's noise, to be sure of its frequency or that it's real.", "The remaining notes are on the crystal's structure and ground state.", "The crystal's relaxation moved far from the starting structure."]}, "run_times": {"this_property": ["Drawing of randomly displaced supercells: 2 s on 4 vCPUs (AMD EPYC).", "r²SCAN+rVV10 single point, 122 runs: from 7 s (60 atoms, 4 k-points) to 47 s (60 atoms, 18 k-points) on 16 vCPUs (AMD EPYC), summing to 30 min.", "r²SCAN DFPT permittivity and Born charges with their ground state (12 atoms, 48 k-points, further k-points of its own for the field's response): 4 s on one H100 GPU.", "phono3py and FourPhonon, phonon Boltzmann transport with three-phonon scattering and randomly sampled four-phonon processes, after a fit of force constants to given forces (12 atoms, 729 three-phonon q-points): 6.9 min on 16 vCPUs (AMD EPYC).", "Together these used 9.8 vCPU-hours and 4 s of an H100."]}}